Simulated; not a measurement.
{"formula": "MgTiO3", "space_group": "R-3", "property": "the bulk modulus, at the volume where the RPA's energy is least", "method": {"name": "the RPA on the bulk modulus, starting from the crystal as relaxed in r²SCAN", "program": "VASP 6.6.1; our DFT code", "by_quantity": ["bulk modulus: RPA"], "in_general": "Exact exchange plus correlation in the random-phase approximation (RPA), on r²SCAN's orbitals, at five volumes, without vibrations. The ground state's own method gives the curve's shape. Against measurements listed by Goldzak et al. (2022) and Levämäki et al. (2014), it missed on average by 2% for seven simple insulators, 4% for ten nonmagnetic transition metals and 7% for five soft metals. r²SCAN missed by 3, 8 and 6%. VASP gives the exchange and correlation energies, or our DFT code for a soft metal, and in a check the other repeats them. Our own scripts choose the cells, combine and extrapolate the runs, and fit the curve.", "caveats": ["The error is judged from the energies' scatter and their changes with the settings, and from the error of the volume, on which a modulus depends steeply. It leaves out the RPA's own error."]}, "notes": ["VASP calculated the energy by the RPA, with exact exchange, on r²SCAN's orbitals, at 8.38, 9.26, 10.23, 11.31 and 12.50 Å³ per atom. The cell's shape changes as it does under a slight pressure in r²SCAN. At each volume, r²SCAN relaxed the atoms.", "The error is judged from the energies' scatter and their changes with the settings, and from the error of the volume, on which a modulus depends steeply. It leaves out the RPA's own error. The calculations went as far as 27 k-points."], "values": {"bulk_modulus_by_the_RPA_in_GPa": 176}, "structure": {"cell": {"a": 5.054, "c": 13.879}, "sites": [["Mg", "6c", 0, 0, 0.1454], ["Ti", "6c", 0, 0, 0.356], ["O", "18f", 0.0177, 0.3717, 0.92]], "relaxed_in": "r²SCAN", "starting_structure": "a measured one from the Crystallography Open Database"}, "notes_on_the_results": {"notes": ["Bulk modulus by the RPA: 176 ± 10 GPa, at zero pressure and without vibrations. That is at 10.25 Å³ per atom, where its energy is least.", "From the same cells r²SCAN gives 177 GPa, at its own 10.23 Å³ per atom. The two methods' own moduli differ by no more than the error, so this doesn't settle which is the larger.", "At those volumes the RPA's energy lies 270, 63, 0, 51 and 185 meV per atom above the lowest of them, and r²SCAN's figures are 264, 61, 0, 52 and 189.", "r²SCAN's curve is scaled and tilted to fit the RPA's energies, which scatter about it by 1.1 meV per atom. The symmetry is kept, so nothing here tests whether the crystal is stable."], "on_the_method": {"uncertainty_of_the_calculation": {"bulk modulus": "10 GPa"}}}, "run_times": {"this_calculation": ["Our DFT code, r²SCAN relaxation in a fixed cell, 7 runs (10 atoms, 432 k-points): from 9 s (3 steps) to 41 s (6 steps) on 16 vCPUs, summing to 2.1 min."]}}